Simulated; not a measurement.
{"material": "HfNi₂Si₂ on InP(110)", "family": "metallic compounds on III–V and II–VI semiconductors", "design": {"semiconductor": "InP", "face": "(110)", "contact": "HfNi2Si2"}, "name": "HfNi₂Si₂ on InP(110)", "semiconductor": "InP", "semiconductor_face": "(110)", "contact": "HfNi2Si2", "contact_structure": "relaxed from COD 1539240", "contact_space_group": "I4/mmm", "spin": "none, so any magnetic order is left out", "terminating_element": null, "segregated_element": null, "method": "Periodic cells of alternating semiconductor and contact, each with two interfaces and its own orientation of the contact, which takes the strain. The learned potential PET-MAD chose each cell's endings and arrangement. Our DFT code then relaxed all but the semiconductor's middle in r²SCAN (PAW, 480 eV). A barrier joins r²SCAN's Fermi level to the bulk's HSE06 band edges through the electrostatic potential in that middle, with spin–orbit coupling in the valence edge. It and the interface energy are means of the cell's two interfaces. The interface energy is against the bulk semiconductor and the strained contact, whose strain energy is the learned potential's, at the chemical potentials given, which are in the middle of any range that is left free, and against the pure element for any added atoms. That with no reservoir has each cell at the potentials that favour it least, of those that the two crystals allow. A relaxation has settled once its forces are under 0.12 eV/Å and the next step promises under 0.03 eV, or once they are under 0.35 eV/Å and two steps have gained under 0.03 eV.", "check_against_measurements": {"summary": "This method failed its comparison with measurements on such contacts. Against 47 published barriers of cleanly laid contacts on III–V crystals, nearly all pure metals and two on an antimony-covered face, it was 0.30 eV off (root mean square), and 0.19 eV too low on average. The difference between two contacts on one crystal was 0.22 eV off, which is worse than the 0.17 eV of predicting none, though the difference between two semiconductors under one metal did beat that. These compounds, the ordered alloys and interface energies are unchecked. So these values are this method's, and aren't known to be a real contact's.", "properties": {}}, "notes": ["with one cell, the barrier is that of the arrangement found, and another search could give a different one", "every interface is clean and at 0 K; the search lets the outer 3 to 4 Å of each crystal mix, which for a reactive metal can take up most or all of the contact, as that may be only 11 Å thick", "the search is short and can miss the lowest arrangement, and the barriers have no image lowering or band bending", "the k-mesh is shifted to leave out the zone's centre, so states at a band's very edge aren't sampled; a negative barrier means that the Fermi level lies in the band, and its size is rough", "VASP supplied the band edges' small steps from the k-mesh to the true extrema, and the spin–orbit shift"], "caution": "Some of these results are doubtful; see the notes after them.", "electron_barrier_eV": 0.19, "hole_barrier_eV": 1.15, "hse06_band_gap_eV": 1.34, "interface_energy_J_per_m2": 1.03, "interface_energy_with_no_reservoir_J_per_m2": 1.78, "values_are": "means over the cells", "cells_without_a_result": 0, "barrier_standard_error_eV": 0.14, "barrier_standard_error_is": "from the 0.14 eV by which such a contact's cells usually scatter", "chemical_potentials_against_the_elements_eV": {"In": -0.38, "P": -0.38, "Hf": -1.29, "Ni": -0.65, "Si": -0.65}, "cells": [{"contact_face": "(101)", "contact_strains_percent": [-0.9, -2.9], "area_angstrom2": 73.9, "formula": "Hf16In39Ni31P42Si24", "electron_barrier_eV": 0.19, "hole_barrier_eV": 1.15, "interface_energy_J_per_m2": 1.03, "rough_electron_barriers_at_the_semiconductors_upper_and_lower_faces_from_the_field_in_its_middle_eV": [0.1, 0.27], "k_mesh": [4, 4, 1], "largest_force_eV_per_angstrom": 0.065, "relaxation_settled": true, "thickest_mixed_layer_angstrom": 1.4, "contact_atoms": 71, "contact_atoms_over_3.6_angstrom_from_the_semiconductors": 44, "structure_from_the_learned_potential": {"lattice_angstrom": [[4.174, 5.904, 0.0], [-8.349, 5.904, 0.0], [2.538, 1.017, 40.545]], "species": ["Si", "Si", "Si", "Si", "Si", "Si", "Si", "Si", "Ni", "Ni", "Ni", "Ni", "Hf", "Hf", "Hf", "Hf", "Ni", "Ni", "Ni", "P", "P", "P", "P", "P", "In", "In", "In", "In", "P", "P", "In", "P", "In", "P", "In", "In", "In", "P", "P", "In", "P", "P", "P", "In", "In", "In", "In", "In", "P", "P", "P", "In", "In", "In", "P", "P", "P", "In", "In", "In", "P", "P", "P", "In", "In", "In", "P", "P", "P", "In", "In", "In", "P", "P", "P", "In", "In", "In", "P", "P", "P", "In", "P", "In", "In", "P", "P", "P", "In", "P", "In", "P", "In", "In", "Ni", "In", "P", "In", "P", "P", "P", "Ni", "Ni", "Ni", "Hf", "Hf", "Hf", "Hf", "Ni", "Ni", "Ni", "Ni", "Si", "Si", "Si", "Si", "Si", "Si", "Si", "Si", "Ni", "Ni", "Ni", "Ni", "Hf", "Hf", "Hf", "Hf", "Ni", "Ni", "Ni", "Ni", "Si", "Si", "Si", "Si", "Si", "Si", "Si", "Si", "Ni", "Ni", "Ni", "Ni", "Hf", "Hf", "Hf", "Hf", "Ni", "Ni", "Ni", "Ni"], "cartesian_positions_angstrom": [[-4.256, 4.716, -18.463], [0.959, 3.246, -18.446], [-2.164, 7.67, -18.449], [3.014, 6.213, -18.442], [-3.614, 10.892, -17.654], [-2.556, 3.508, -17.54], [-0.462, 6.475, -17.514], [-5.683, 7.937, -17.496], [-5.779, 5.773, -17.2], [-3.668, 8.733, -17.162], [-0.515, 4.292, -17.095], [1.581, 7.225, -17.043], [-2.967, 6.007, -16.328], [-0.844, 8.99, -16.305], [0.224, 1.533, -16.292], [2.317, 4.491, -16.274], [-3.137, 10.56, -15.475], [-1.959, 3.149, -15.392], [0.068, 6.035, -15.339], [-5.302, 5.527, -15.089], [-3.415, 8.401, -15.032], [0.042, 3.886, -14.934], [1.998, 6.948, -14.872], [3.706, 5.707, -14.26], [-5.866, 7.994, -14.05], [-1.319, 7.463, -13.749], [-3.563, 3.963, -13.61], [-0.125, 0.285, -11.636], [-2.2, 1.756, -11.594], [-6.155, 7.314, -11.573], [-4.132, 5.673, -11.475], [-2.098, 7.274, -11.348], [0.123, 6.17, -10.927], [-4.184, 10.436, -9.58], [-6.159, 8.821, -9.481], [-2.11, 8.96, -9.398], [-2.113, 2.928, -9.35], [0.051, 4.308, -9.303], [-4.167, 4.432, -9.266], [-4.162, 11.783, -7.349], [-6.257, 7.399, -7.341], [-2.092, 7.41, -7.338], [2.104, 7.354, -7.279], [-0.001, 5.913, -7.262], [-4.176, 5.947, -7.248], [-2.087, 8.855, -5.218], [-6.262, 8.855, -5.218], [-2.087, 2.952, -5.218], [-4.174, 4.428, -5.218], [-4.174, 10.331, -5.218], [0.0, 4.428, -5.218], [-4.174, 5.904, -3.131], [-4.174, 11.807, -3.131], [0.0, 5.904, -3.131], [-2.087, 7.38, -3.131], [-6.262, 7.38, -3.131], [2.087, 7.38, -3.131], [-2.087, 8.855, -1.044], [-6.262, 8.855, -1.044], [-2.087, 2.952, -1.044], [-4.174, 4.428, -1.044], [-4.174, 10.331, -1.044], [0.0, 4.428, -1.044], [-4.174, 5.904, 1.044], [-8.349, 5.904, 1.044], [0.0, 5.904, 1.044], [-2.087, 7.38, 1.044], [-6.262, 7.38, 1.044], [2.087, 7.38, 1.044], [-2.087, 8.855, 3.131], [-6.262, 8.855, 3.131], [-2.087, 2.952, 3.131], [-4.174, 4.428, 3.131], [-4.174, 10.331, 3.131], [0.0, 4.428, 3.131], [-4.174, 5.904, 5.218], [-8.349, 5.904, 5.218], [0.0, 5.904, 5.218], [-2.087, 7.38, 5.218], [-6.262, 7.38, 5.218], [2.087, 7.38, 5.218], [-2.13, 8.96, 7.206], [0.018, 4.344, 7.228], [-6.207, 8.845, 7.254], [-2.124, 2.932, 7.34], [-4.187, 4.456, 7.359], [-4.203, 10.423, 7.438], [-1.997, 7.233, 9.063], [0.129, 5.857, 9.234], [-6.316, 7.421, 9.335], [-4.205, 5.944, 9.474], [-1.967, 1.693, 9.663], [-4.184, 11.755, 9.732], [1.562, 3.435, 10.975], [1.686, 5.982, 11.171], [-1.748, 8.317, 11.247], [-3.744, 4.886, 11.77], [-1.758, 3.081, 11.873], [-7.522, 5.415, 12.371], [0.107, 6.777, 12.516], [-5.085, 8.095, 12.55], [0.195, 4.568, 12.816], [-5.339, 5.971, 12.911], [-3.261, 9.149, 12.96], [-2.359, 6.163, 13.745], [-4.46, 3.224, 13.78], [2.884, 4.669, 13.8], [0.871, 1.733, 13.822], [-1.575, 3.452, 14.439], [-6.824, 4.926, 14.628], [0.493, 6.365, 14.623], [-4.7, 7.853, 14.675], [-1.65, 1.294, 14.892], [0.422, 4.196, 15.045], [-2.686, 8.652, 15.092], [-4.803, 5.689, 15.101], [-3.04, 4.457, 15.848], [0.024, 0.086, 15.936], [-0.978, 7.424, 15.934], [2.142, 3.011, 15.958], [-1.041, 5.248, 16.374], [-4.172, 9.71, 16.41], [-3.095, 2.293, 16.328], [-6.276, 6.732, 16.413], [-3.424, 6.936, 17.254], [1.784, 5.483, 17.235], [-5.502, 3.988, 17.26], [-0.307, 2.512, 17.252], [-2.672, 4.194, 18.068], [-5.804, 8.627, 18.136], [-0.58, 7.146, 18.12], [-7.896, 5.678, 18.13], [-0.651, 4.976, 18.582], [-3.777, 9.41, 18.601], [-2.735, 2.032, 18.562], [-5.872, 6.457, 18.61], [1.064, 3.769, 19.442], [-2.057, 8.19, 19.436], [-1.029, 0.818, 19.443], [-4.144, 5.233, 19.414], [-2.123, 6.017, 19.898], [3.087, 4.553, 19.908], [-4.2, 3.064, 19.899], [0.994, 1.599, 19.916], [-4.5, 7.716, 20.769], [0.719, 6.228, 20.787], [-6.602, 4.738, 20.773], [-1.369, 3.268, 20.779], [-3.75, 4.95, 21.61], [1.457, 3.496, 21.65], [-1.676, 7.922, 21.647], [-0.646, 0.539, 21.656]]}, "structure_relaxed_in_r2scan": {"lattice_angstrom": [[4.174, 5.904, 0.0], [-8.349, 5.904, 0.0], [2.518, 1.035, 40.565]], "species": ["Si", "Si", "Si", "Si", "Si", "Si", "Si", "Si", "Ni", "Ni", "Ni", "Ni", "Hf", "Hf", "Hf", "Hf", "Ni", "Ni", "Ni", "P", "P", "P", "P", "P", "In", "In", "In", "In", "P", "P", "In", "P", "In", "P", "In", "In", "In", "P", "P", "In", "P", "P", "P", "In", "In", "In", "In", "In", "P", "P", "P", "In", "In", "In", "P", "P", "P", "In", "In", "In", "P", "P", "P", "In", "In", "In", "P", "P", "P", "In", "In", "In", "P", "P", "P", "In", "In", "In", "P", "P", "P", "In", "P", "In", "In", "P", "P", "P", "In", "P", "In", "P", "In", "In", "Ni", "In", "P", "In", "P", "P", "P", "Ni", "Ni", "Ni", "Hf", "Hf", "Hf", "Hf", "Ni", "Ni", "Ni", "Ni", "Si", "Si", "Si", "Si", "Si", "Si", "Si", "Si", "Ni", "Ni", "Ni", "Ni", "Hf", "Hf", "Hf", "Hf", "Ni", "Ni", "Ni", "Ni", "Si", "Si", "Si", "Si", "Si", "Si", "Si", "Si", "Ni", "Ni", "Ni", "Ni", "Hf", "Hf", "Hf", "Hf", "Ni", "Ni", "Ni", "Ni"], "cartesian_positions_angstrom": [[-4.253, 4.711, -18.461], [0.966, 3.239, -18.466], [-2.158, 7.665, -18.453], [3.018, 6.202, -18.45], [-3.605, 10.884, -17.66], [-2.549, 3.502, -17.538], [-0.456, 6.469, -17.509], [-5.667, 7.927, -17.496], [-5.782, 5.768, -17.199], [-3.657, 8.736, -17.165], [-0.5, 4.28, -17.115], [1.59, 7.219, -17.045], [-2.966, 6.005, -16.328], [-0.864, 9.007, -16.28], [0.208, 1.54, -16.312], [2.311, 4.496, -16.289], [-3.138, 10.576, -15.49], [-1.959, 3.161, -15.404], [0.037, 6.047, -15.346], [-5.308, 5.57, -15.075], [-3.429, 8.409, -15.029], [0.039, 3.895, -14.927], [1.976, 6.956, -14.876], [3.688, 5.71, -14.268], [-5.885, 8.017, -14.045], [-1.299, 7.549, -13.73], [-3.556, 3.951, -13.604], [-0.127, 0.281, -11.644], [-2.207, 1.765, -11.613], [-6.162, 7.311, -11.574], [-4.131, 5.668, -11.491], [-2.1, 7.261, -11.353], [0.12, 6.155, -10.936], [-4.182, 10.431, -9.577], [-6.153, 8.813, -9.484], [-2.101, 8.945, -9.414], [-2.125, 2.927, -9.363], [0.049, 4.298, -9.294], [-4.171, 4.435, -9.267], [-4.161, 11.781, -7.364], [-6.258, 7.4, -7.334], [-2.089, 7.412, -7.329], [2.101, 7.356, -7.279], [-0.003, 5.912, -7.275], [-4.174, 5.946, -7.256], [-2.087, 8.855, -5.218], [-6.262, 8.855, -5.218], [-2.087, 2.952, -5.218], [-4.174, 4.428, -5.218], [-4.174, 10.331, -5.218], [0.0, 4.428, -5.218], [-4.174, 5.904, -3.131], [-4.174, 11.807, -3.131], [0.0, 5.904, -3.131], [-2.087, 7.38, -3.131], [-6.262, 7.38, -3.131], [2.087, 7.38, -3.131], [-2.087, 8.855, -1.044], [-6.262, 8.855, -1.044], [-2.087, 2.952, -1.044], [-4.174, 4.428, -1.044], [-4.174, 10.331, -1.044], [0.0, 4.428, -1.044], [-4.174, 5.904, 1.044], [-8.349, 5.904, 1.044], [0.0, 5.904, 1.044], [-2.087, 7.38, 1.044], [-6.262, 7.38, 1.044], [2.087, 7.38, 1.044], [-2.087, 8.855, 3.131], [-6.262, 8.855, 3.131], [-2.087, 2.952, 3.131], [-4.174, 4.428, 3.131], [-4.174, 10.331, 3.131], [0.0, 4.428, 3.131], [-4.174, 5.904, 5.218], [-8.349, 5.904, 5.218], [0.0, 5.904, 5.218], [-2.087, 7.38, 5.218], [-6.262, 7.38, 5.218], [2.087, 7.38, 5.218], [-2.13, 8.973, 7.204], [0.005, 4.344, 7.219], [-6.213, 8.849, 7.258], [-2.126, 2.92, 7.357], [-4.182, 4.466, 7.355], [-4.21, 10.433, 7.434], [-2.027, 7.277, 9.09], [0.085, 5.864, 9.228], [-6.355, 7.42, 9.323], [-4.22, 5.984, 9.466], [-1.983, 1.712, 9.69], [-4.215, 11.738, 9.79], [1.617, 3.454, 10.951], [1.636, 6.007, 11.152], [-1.679, 8.459, 11.226], [-3.804, 4.864, 11.751], [-1.696, 3.137, 11.839], [-7.502, 5.399, 12.392], [0.016, 6.753, 12.512], [-5.07, 8.1, 12.531], [0.24, 4.558, 12.8], [-5.331, 5.984, 12.926], [-3.242, 9.127, 12.955], [-2.378, 6.144, 13.724], [-4.465, 3.215, 13.804], [2.909, 4.65, 13.825], [0.888, 1.7, 13.865], [-1.553, 3.448, 14.416], [-6.809, 4.909, 14.633], [0.499, 6.35, 14.597], [-4.704, 7.837, 14.666], [-1.65, 1.285, 14.9], [0.438, 4.189, 15.042], [-2.678, 8.629, 15.078], [-4.795, 5.671, 15.103], [-3.026, 4.435, 15.85], [0.034, 0.067, 15.952], [-0.965, 7.403, 15.934], [2.16, 3.003, 15.976], [-1.031, 5.23, 16.368], [-4.15, 9.693, 16.394], [-3.086, 2.271, 16.324], [-6.258, 6.714, 16.406], [-3.418, 6.928, 17.258], [1.771, 5.484, 17.246], [-5.498, 3.969, 17.276], [-0.312, 2.52, 17.259], [-2.681, 4.2, 18.068], [-5.814, 8.627, 18.144], [-0.598, 7.145, 18.124], [-7.906, 5.682, 18.134], [-0.663, 4.979, 18.587], [-3.786, 9.413, 18.6], [-2.75, 2.034, 18.559], [-5.884, 6.457, 18.612], [1.067, 3.765, 19.453], [-2.058, 8.185, 19.454], [-1.03, 0.813, 19.447], [-4.139, 5.229, 19.421], [-2.12, 6.01, 19.921], [3.089, 4.549, 19.917], [-4.193, 3.06, 19.913], [0.987, 1.599, 19.931], [-4.512, 7.717, 20.766], [0.714, 6.231, 20.787], [-6.6, 4.745, 20.776], [-1.374, 3.27, 20.779], [-3.773, 4.967, 21.621], [1.435, 3.513, 21.677], [-1.693, 7.937, 21.674], [-0.672, 0.556, 21.681]]}}], "notes_on_the_results": {"notes": ["in cell 1 the two interfaces together are rich in the semiconductor's anions, as the search could choose among a face's endings and add atoms; a real contact with fewer to draw on could have another barrier", "the search could add or remove atoms at the chemical potentials given, as if from a reservoir, and the interface energy includes what that gained; had the two crystals been their only source, with pure elements left over, the same cells would give 1.78 J/m², or less if those elements reacted in turn"]}, "run_times": ["structure search with the learned potential PET-MAD (152 atoms): 1,150 s on 16 vCPUs (AMD EPYC).", "r²SCAN relaxation in our DFT code (152 atoms): 241 s on 16 vCPUs (AMD EPYC).", "r²SCAN single point in our DFT code (152 atoms): 1,444 s on 16 vCPUs (AMD EPYC)."]}